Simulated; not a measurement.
{"material": "amorphous SiO₂/largely crystalline HfO₂ with an oxide layer of 50% Nd and 50% Sc", "family": "dipole layers between amorphous silica and largely crystalline hafnia", "design": {"dopant": "Sc", "codopant": "Nd", "share": 50}, "added_cations_1e14_per_cm2": {"Nd": 3.63, "Sc": 3.63}, "method": "Learned potentials made this structure. NEP89 quenched the two films, and PET-MAD relaxed them, and then, with every mass set to 25 u, melted the middle of the stack at 5000 K, held it at 3200 K for 4.5 ps, cooled it to 1400 K in 9 ps and then to 100 K, and relaxed it. r²SCAN in our DFT code at 500 eV (PAW, Γ point, dipole correction) then relaxed it for up to 12 steps, towards 0.12 eV/Å. Atoms tagged 0 stayed where the potentials put them, and those tagged 2 moved as one body. The undoped stacks' and crystalline oxides' values were calculated beforehand in our DFT code, with the same PAW files. A threshold shift is the vacuum step of a blank, which is the same stack with a layer of HfO₂, less this stack's. The learned potential is poor for open 4f shells, so it melted La in place of Nd, and only the DFT relaxation tells the two apart. There Nd is trivalent, with its 4f electrons held in the core, so their levels are left out of the gap.", "check_against_measurements": "This method missed its check: for six elements, differences between mean shifts were 0.32 V off, where 0.25 was allowed and predicting no change gives 0.44. That supports a large change's direction, and not its size. The other quantities are unchecked. No measured shift was compared for Nd. Measured with Sc alone, in other stacks: −0.05 V for a whole film of its oxide, with fixed charge taken out (Adachi et al., ECS Transactions 11(4), 157, 2007).", "limits": "There is no silicon channel, gate metal or fixed charge, and the layer was put at the interface by hand. The potentials have no explicit long-range electrostatics. PET-MAD's energies favour large dipoles more than r²SCAN's do, so it probably exaggerates differences between layers. The slab's free faces can set its gap. The melt's height is fixed by an assumed volume for each oxide, which the added thickness mostly repeats.", "note": "This is one small glass. Its step scatters from glass to glass by 0.6 to 1.2 V, depending on the layer, so only the mean of many is a prediction. A state's shares are as our DFT code divides it among the atoms, and another division would give other shares.", "caution": "Some of these results are doubtful; see the notes after them.", "zero_of_the_shifts": "The blank only adds HfO₂ to HfO₂, which should shift nothing, yet its vacuum step lies 0.26 ± 0.05 V from that of the stack with no layer, for an unknown cause. So the zero of these shifts is unsure by about that much, and those from the blank were mostly more negative than the measured ones.", "threshold_shift_of_all_cells_V": {"mean": -0.433, "standard_error": 0.063, "cells": 128, "mean_from_the_stack_with_no_layer": -0.168}, "r2SCAN": {"vacuum_step_hafnia_less_silica_eV": 0.357, "slab_gap_eV": 3.628, "highest_filled_state_shares": {"O": 0.95, "Si": 0.0, "Hf": 0.05, "Nd": 0.0, "Sc": 0.0}, "lowest_empty_state_shares": {"O": 0.57, "Si": 0.18, "Hf": 0.0, "Nd": 0.23, "Sc": 0.02}, "threshold_shift_V": -1.528, "largest_force_left_eV_per_angstrom": 0.046, "dopants": {"Nd": {"effective_coordination_number": 5.5, "oxygen_bond_angstrom": 2.372, "share_of_its_oxygens_on_Si": 0.48, "share_of_its_oxygens_on_Hf": 0.48}, "Sc": {"effective_coordination_number": 5.33, "oxygen_bond_angstrom": 2.092, "share_of_its_oxygens_on_Si": 0.44, "share_of_its_oxygens_on_Hf": 0.5}}, "Si_O_Si_bridges": 42, "oxygens_on_one_Si": 12, "O_O_bonds": 0}, "structure_from_the_learned_potentials": {"cell_angstrom": [10.5, 10.5, 29.0], "elements": "O O O O O Si Si O O O O O O O Si O O Si O O O Si Si Si Si O O Si O O O Si O Si O O O O O O O Si O O O Si O Si O O Si Si O O Si O Si O O Si Si O O O Si O Si O O Si O Si Hf Hf Hf Hf Hf O O O O Hf O O Hf O Hf Hf Hf O O O O Hf O Hf O O O O O O O O O O O O O O O Hf Hf O Hf O Hf O O O Hf O Hf O O O O Hf O Hf O Hf Hf Hf O O O O O O O O O Hf O O Nd O Sc O O O O Nd Nd Nd Sc Sc O Sc O O O O", "tags": "11101111001111100001111010001011000001101101100001000001001011000110000121212121212221212211122211122221221121121221221211112211111121221221221111111111111111111111", "positions_angstrom": [[1.64, 8.29, 13.436], [3.213, 7.15, 10.2], [2.38, 4.5, 10.015], [6.349, 4.383, 5.829], [7.227, 8.774, 9.572], [4.759, 7.033, 10.72], [2.614, 3.024, 10.713], [7.032, 5.559, 13.431], [3.03, 7.819, 6.181], [0.044, 4.913, 8.559], [10.186, 0.298, 10.014], [4.975, 3.356, 14.251], [8.617, 9.788, 11.864], [9.462, 6.574, 14.06], [1.936, 9.484, 12.396], [4.617, 9.996, 6.35], [5.6, 1.878, 5.835], [1.66, 4.864, 8.616], [2.139, 3.711, 7.583], [3.199, 3.04, 12.208], [7.988, 7.241, 11.778], [3.391, 3.312, 13.817], [2.479, 8.472, 9.473], [7.954, 4.515, 6.093], [8.028, 6.855, 13.47], [3.749, 8.804, 8.53], [10.024, 2.492, 7.515], [2.183, 3.877, 5.962], [6.076, 2.893, 10.239], [4.959, 3.397, 7.908], [0.694, 0.025, 12.49], [10.141, 3.107, 11.348], [3.728, 3.622, 5.532], [8.817, 10.15, 6.229], [9.662, 0.844, 5.498], [1.021, 2.878, 5.367], [1.15, 9.013, 8.528], [5.106, 8.469, 11.473], [5.963, 6.671, 9.508], [2.187, 6.271, 8.02], [1.064, 2.504, 10.795], [4.793, 9.187, 12.917], [5.723, 0.973, 8.308], [9.657, 8.306, 9.962], [2.104, 9.28, 10.81], [6.803, 7.678, 8.38], [1.872, 5.429, 5.554], [10.202, 9.527, 9.012], [5.679, 7.827, 7.211], [3.384, 10.068, 12.903], [5.149, 3.364, 6.281], [10.038, 2.383, 5.887], [9.385, 9.998, 7.73], [8.171, 4.303, 7.708], [5.798, 0.552, 6.726], [3.598, 2.11, 9.775], [9.48, 3.697, 8.457], [8.848, 3.365, 5.347], [9.36, 1.815, 12.019], [4.233, 8.568, 7.016], [8.286, 8.515, 10.815], [9.137, 3.37, 10.006], [7.244, 10.468, 6.346], [8.555, 5.945, 5.576], [9.135, 7.288, 6.296], [2.616, 2.164, 14.723], [5.106, 2.302, 9.113], [8.223, 7.359, 7.655], [0.26, 7.228, 6.474], [1.817, 6.752, 6.509], [8.934, 8.699, 5.494], [9.887, 0.356, 11.6], [0.837, 1.326, 23.217], [5.104, 4.799, 19.499], [3.431, 3.076, 22.132], [9.982, 8.339, 19.498], [8.68, 6.576, 22.109], [6.29, 1.517, 17.824], [2.315, 4.825, 21.836], [1.132, 1.559, 17.627], [7.56, 4.827, 21.824], [2.634, 8.507, 15.192], [4.802, 3.08, 23.605], [7.244, 10.07, 23.642], [6.096, 1.325, 23.228], [6.34, 4.461, 17.874], [3.432, 6.578, 22.129], [0.691, 1.427, 15.562], [8.678, 10.076, 22.108], [1.989, 3.074, 23.653], [7.469, 8.14, 14.293], [8.851, 8.5, 17.899], [3.675, 1.415, 17.889], [6.097, 4.826, 23.225], [10.046, 3.076, 23.584], [0.841, 4.824, 23.219], [3.667, 3.035, 19.987], [1.2, 4.72, 17.915], [1.608, 9.931, 16.156], [4.842, 1.332, 21.647], [4.842, 8.326, 21.645], [7.245, 6.576, 23.64], [1.987, 6.576, 23.646], [4.172, 9.715, 15.886], [7.561, 8.326, 21.821], [10.089, 1.33, 21.627], [8.952, 3.059, 20.014], [8.965, 4.582, 17.953], [10.089, 8.33, 21.629], [6.094, 6.595, 19.491], [3.689, 4.707, 17.998], [6.098, 8.324, 23.224], [10.25, 4.86, 19.433], [7.245, 3.077, 23.642], [0.841, 8.327, 23.216], [3.617, 6.517, 19.922], [3.43, 10.079, 22.128], [4.801, 10.079, 23.6], [3.631, 10.168, 19.899], [1.986, 10.077, 23.649], [2.479, 10.208, 18.05], [8.971, 6.538, 19.962], [5.08, 1.303, 19.54], [6.106, 8.493, 17.666], [10.048, 6.577, 23.583], [4.801, 6.578, 23.605], [0.924, 3.015, 19.782], [4.991, 8.335, 19.424], [0.873, 9.966, 19.2], [2.488, 6.389, 18.102], [0.855, 6.846, 19.166], [2.362, 3.114, 18.416], [8.678, 3.077, 22.109], [10.231, 1.28, 19.448], [2.313, 1.328, 21.834], [10.089, 4.824, 21.631], [5.71, 6.472, 15.784], [2.316, 8.33, 21.836], [4.839, 4.831, 21.646], [8.94, 10.136, 20.004], [10.045, 10.082, 23.582], [7.56, 1.326, 21.83], [6.228, 3.016, 19.939], [7.635, 3.021, 18.448], [3.32, 8.338, 18.061], [4.444, 7.93, 13.972], [6.967, 4.687, 11.161], [2.119, 6.864, 16.103], [5.817, 8.514, 15.647], [6.166, 10.075, 19.631], [4.988, 5.807, 11.739], [5.914, 10.17, 13.514], [2.986, 4.872, 14.08], [5.1, 1.323, 15.759], [7.492, 6.462, 17.59], [0.611, 5.148, 14.494], [7.552, 10.13, 18.058], [5.052, 5.643, 14.165], [10.152, 4.36, 12.287], [7.998, 10.117, 14.249], [7.018, 10.294, 15.932], [9.666, 0.45, 14.804], [0.052, 3.208, 15.366], [8.87, 1.362, 18.0]]}, "structure_after_r2SCAN": {"cell_angstrom": [10.5, 10.5, 29.0], "elements": "O O O O O Si Si O O O O O O O Si O O Si O O O Si Si Si Si O O Si O O O Si O Si O O O O O O O Si O O O Si O Si O O Si Si O O Si O Si O O Si Si O O O Si O Si O O Si O Si Hf Hf Hf Hf Hf O O O O Hf O O Hf O Hf Hf Hf O O O O Hf O Hf O O O O O O O O O O O O O O O Hf Hf O Hf O Hf O O O Hf O Hf O O O O Hf O Hf O Hf Hf Hf O O O O O O O O O Hf O O Nd O Sc O O O O Nd Nd Nd Sc Sc O Sc O O O O", "tags": "11101111001111100001111010001011000001101101100001000001001011000110000121212121212221212211122211122221221121121221221211112211111121221221221111111111111111111111", "positions_angstrom": [[1.546, 8.254, 13.14], [3.102, 7.168, 10.188], [2.398, 4.474, 9.992], [6.349, 4.383, 5.829], [7.222, 8.763, 9.552], [4.672, 7.0, 10.632], [2.518, 2.931, 10.565], [6.988, 5.341, 13.152], [3.03, 7.819, 6.181], [0.044, 4.913, 8.559], [10.136, 0.255, 10.045], [4.852, 3.171, 14.027], [8.608, 9.7, 11.824], [9.32, 6.448, 14.0], [1.899, 9.552, 12.28], [4.617, 9.996, 6.35], [5.6, 1.878, 5.835], [1.66, 4.864, 8.616], [2.139, 3.711, 7.583], [3.048, 2.802, 12.056], [8.009, 7.102, 11.614], [3.262, 3.128, 13.64], [2.462, 8.519, 9.456], [7.954, 4.515, 6.093], [7.939, 6.668, 13.299], [3.749, 8.804, 8.53], [10.024, 2.492, 7.515], [2.183, 3.877, 5.962], [5.951, 2.844, 10.27], [4.959, 3.397, 7.908], [0.709, 0.15, 12.474], [10.093, 3.093, 11.253], [3.728, 3.622, 5.532], [8.817, 10.15, 6.229], [9.662, 0.844, 5.498], [1.021, 2.878, 5.367], [1.15, 9.013, 8.528], [5.06, 8.451, 11.292], [5.926, 6.638, 9.442], [2.187, 6.271, 8.02], [0.941, 2.495, 10.531], [4.694, 9.14, 12.732], [5.723, 0.973, 8.308], [9.666, 8.258, 9.898], [2.103, 9.446, 10.7], [6.803, 7.678, 8.38], [1.872, 5.429, 5.554], [10.202, 9.527, 9.012], [5.679, 7.827, 7.211], [3.343, 10.089, 12.783], [5.149, 3.364, 6.281], [10.038, 2.383, 5.887], [9.385, 9.998, 7.73], [8.171, 4.303, 7.708], [5.798, 0.552, 6.726], [3.499, 2.034, 9.612], [9.48, 3.697, 8.457], [8.848, 3.365, 5.347], [9.299, 1.831, 11.941], [4.233, 8.568, 7.016], [8.305, 8.443, 10.757], [9.023, 3.4, 9.974], [7.244, 10.468, 6.346], [8.555, 5.945, 5.576], [9.135, 7.288, 6.296], [2.539, 1.959, 14.538], [5.046, 2.27, 9.098], [8.223, 7.359, 7.655], [0.26, 7.228, 6.474], [1.817, 6.752, 6.509], [8.934, 8.699, 5.494], [9.823, 0.349, 11.636], [0.422, 1.107, 22.743], [4.719, 4.565, 19.049], [3.016, 2.857, 21.658], [9.633, 8.12, 19.04], [8.265, 6.357, 21.634], [5.949, 1.305, 17.424], [1.9, 4.606, 21.362], [0.793, 1.302, 17.194], [7.145, 4.608, 21.35], [2.482, 8.288, 14.937], [4.387, 2.861, 23.131], [6.829, 9.851, 23.168], [5.681, 1.105, 22.754], [5.967, 4.251, 17.459], [3.017, 6.359, 21.655], [0.508, 1.195, 15.115], [8.263, 9.857, 21.634], [1.574, 2.854, 23.179], [7.23, 7.952, 13.978], [8.529, 8.262, 17.434], [3.335, 1.219, 17.434], [5.682, 4.607, 22.751], [9.632, 2.856, 23.11], [0.426, 4.604, 22.745], [3.269, 2.83, 19.508], [0.826, 4.523, 17.423], [1.373, 9.732, 15.705], [4.426, 1.113, 21.172], [4.427, 8.107, 21.171], [6.83, 6.357, 23.166], [1.572, 6.357, 23.171], [3.984, 9.52, 15.604], [7.146, 8.106, 21.347], [9.674, 1.11, 21.153], [8.578, 2.855, 19.552], [8.606, 4.366, 17.487], [9.674, 8.111, 21.155], [5.69, 6.362, 19.118], [3.315, 4.506, 17.532], [5.683, 8.104, 22.75], [9.878, 4.642, 18.965], [6.83, 2.858, 23.168], [0.426, 8.108, 22.742], [3.218, 6.325, 19.463], [3.015, 9.86, 21.654], [4.386, 9.86, 23.126], [3.23, 9.943, 19.433], [1.571, 9.857, 23.175], [2.129, 10.024, 17.646], [8.566, 6.317, 19.473], [4.704, 1.11, 19.097], [5.816, 8.259, 17.363], [9.633, 6.358, 23.109], [4.386, 6.358, 23.131], [0.551, 2.812, 19.283], [4.603, 8.118, 19.005], [0.491, 9.738, 18.743], [2.111, 6.169, 17.692], [0.472, 6.604, 18.745], [1.994, 2.908, 17.92], [8.263, 2.858, 21.635], [9.863, 1.071, 18.988], [1.898, 1.109, 21.36], [9.674, 4.605, 21.157], [5.556, 6.278, 15.463], [1.901, 8.11, 21.361], [4.424, 4.612, 21.172], [8.546, 9.911, 19.52], [9.63, 9.863, 23.108], [7.145, 1.106, 21.356], [5.853, 2.804, 19.511], [7.265, 2.82, 18.01], [2.948, 8.118, 17.549], [4.302, 7.835, 13.689], [6.881, 4.721, 10.924], [1.801, 6.614, 15.692], [5.63, 8.318, 15.383], [5.758, 9.88, 19.249], [4.889, 5.739, 11.593], [5.806, 10.151, 13.278], [2.848, 4.682, 13.869], [4.858, 1.092, 15.406], [7.156, 6.246, 17.352], [0.502, 5.017, 14.337], [7.222, 9.906, 17.74], [4.94, 5.401, 13.888], [10.247, 4.355, 12.152], [7.776, 9.918, 14.019], [6.781, 10.069, 15.674], [9.416, 0.329, 14.388], [-0.04, 2.992, 14.966], [8.519, 1.165, 17.558]]}, "notes_on_the_results": {"known_limit": "Where our DFT code holds a lanthanide's 4f shell in the core, it uses pslibrary's PAW files with an added f projector. That projector was set by agreement with VASP, so a repeat in VASP isn't wholly independent. "}, "run_times": ["melt and quench of 2 cells with the learned potential PET-MAD, 64 runs (164 atoms): 2,202 to 6,378 s each on 4 vCPUs (AMD EPYC, Intel Xeon).", "r²SCAN relaxation in our DFT code, 128 runs (164 atoms): 132 to 704 s each on 16 vCPUs (AMD EPYC, Intel Xeon).", "HSE06 single point in our DFT code, 4 runs (164 atoms): 435 to 778 s each on 16 vCPUs (AMD EPYC)."]}